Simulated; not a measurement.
{"formula": "Cs2AuIF8", "space_group": "Immm", "property": "band gap under pressure", "method": {"name": "r²SCAN, from cells of slightly less and more volume with the shape and atoms relaxed, at 0 K", "program": "dft", "known_error": "In our tests of r²SCAN on nine mostly stiff crystals without moments, the gap's dE/d ln V was on average 1.0 eV from the measured one and its dE/dP 7 meV per GPa, though a soft crystal's error per GPa can be many times that."}, "notes": ["The slopes leave out spin–orbit coupling, which can change them.", "The remaining notes are on the crystal's structure and ground state.", "In our tests on compounds of Rh, Ir, Pd, Pt or Au with oxygen or a halogen, the gap in r²SCAN was typically 30 to 50% narrower than HSE06's, which may itself be too wide."], "caution": "Some of these results are doubtful; see the notes after them.", "values": {"gap_slope_with_pressure_meV_per_GPa": -46.3, "gap_slope_with_log_volume_eV": 0.94, "least_direct_gap_slope_with_log_volume_eV": 0.81, "hydrostatic_bulk_modulus_GPa": 20.2}, "structure": {"cell": {"a": 5.382, "b": 6.88, "c": 12.72}, "sites": [["Cs", "4i", 0, 0, 0.2188], ["Au", "2b", 0, 0.5, 0.5], ["I", "2d", 0.5, 0, 0.5], ["F", "4g", 0, 0.2043, 0], ["F", "4j", 0.5, 0, 0.339], ["F", "8l", 0, 0.3059, 0.3897]], "relaxed_in": "r²SCAN", "starting_structure": "a calculated one, made by putting other elements into a structure from the Materials Project or the Crystallography Open Database and relaxing it with the learned potential PET-OMat"}, "ground_state": {"method": "r²SCAN", "program": "dft", "energy_above_hull_meV_per_atom": 21, "band_gap_eV": 2.0, "band_gap_with_spin_orbit_eV": 2.14, "magnetic_order": "none"}, "notes_on_the_results": {"notes": ["With 2% less and more volume (steps of 0.02 in ln V), and the shape and atoms relaxed, the pressure changes by +0.43 and −0.38 GPa, which is a bulk modulus of 20.2 GPa. Each 1% of volume changes a by 0.54%, b by 0.36% and c by 0.09%.", "The r²SCAN gap changes by −19 meV when squeezed and by +18 meV when stretched, so dE/d ln V is 0.94 eV and dE/dP is −46.3 meV per GPa.", "The least direct gap changes by −17 meV when squeezed and by +16 meV when stretched, so its dE/d ln V is 0.81 eV and its dE/dP is −39.9 meV per GPa.", "A slope of under 1 eV in the volume is within the method's error, so even its sign is unsure."]}, "run_times": {"this_property": ["r²SCAN relaxation in a fixed cell, 6 runs (12 atoms, 147 k-points): from 5 s (1 step) to 15 s (4 steps) on 16 vCPUs (Intel Xeon), summing to 61 s.", "r²SCAN single point with band energies, 3 runs (12 atoms, 48 k-points, bands at 35 k-points): 17 to 22 s each on 4 vCPUs (Intel Xeon), summing to 60 s.", "Together these used 20 vCPU-minutes."]}}